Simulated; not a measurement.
{"formula": "AgAlO2", "space_group": "R3m", "property": "electric field gradients and quadrupole couplings", "method": {"name": "r²SCAN", "program": "dft", "known_error": "In our tests on 74 crystals, 83 quadrupole couplings of various elements lay typically 10% from the measured ones, and within 25% four times in five, though small ones can be far off."}, "notes": ["The gradients are for atoms at rest. Vzz is the tensor's principal value of largest size. A coupling is the size of eQVzz/h, for the isotope's tabulated quadrupole moment Q (Stone, IAEA, INDC(NDS)-0833, 2021). A site's number counts its element's sites in the structure's order.", "The remaining notes are on the crystal's structure and ground state.", "r²SCAN puts Cu's and Ag's filled d levels too high, so such a compound's gap is typically 0.8 to 1.5 eV too narrow, and can close."], "values": {"sites": {"Ag": {"Vzz_1e21_V_per_m2": -11.0, "asymmetry": 0.0}, "Al": {"Vzz_1e21_V_per_m2": 0.99, "asymmetry": 0.0, "Vzz_axis": "along c", "isotope": "27Al", "quadrupole_coupling_size_MHz": 3.52, "highest_NQR_line_MHz": 1.06}, "O1": {"Vzz_1e21_V_per_m2": 2.14, "asymmetry": 0.0, "isotope": "17O", "quadrupole_coupling_size_MHz": 1.32, "highest_NQR_line_MHz": 0.397}, "O2": {"Vzz_1e21_V_per_m2": 3.58, "asymmetry": 0.0, "isotope": "17O", "quadrupole_coupling_size_MHz": 2.21, "highest_NQR_line_MHz": 0.664}}}, "structure": {"cell": {"a": 2.858, "c": 18.174}, "sites": [["Ag", "3a", 0, 0, 0], ["Al", "3a", 0, 0, 0.1627], ["O", "3a", 0, 0, 0.4405], ["O", "3a", 0, 0, 0.8809]], "relaxed_in": "r²SCAN", "starting_structure": "a calculated one from the Alexandria database"}, "ground_state": {"method": "r²SCAN", "program": "dft", "energy_above_hull_meV_per_atom": 80, "magnetic_order": "none"}, "notes_on_the_results": {"notes": ["By Löwdin's projections, Al's p orbital along the axis of Vzz holds 0.46 electrons, and the two across it 0.42 each on average. These counts move charge from anions to cations, so they compare only between sites with like neighbours, and to about 0.03 electron. In our tests an imbalance of under 0.2 electron followed the gradient poorly.", "The remaining notes are on the crystal's structure and ground state.", "The crystal lies 80 meV per atom above another structure of this formula, a measured one (COD 1509232) in space group P6_3/mmc."]}, "run_times": {"this_property": ["r²SCAN single point with electric field gradients (4 atoms, 968 k-points): 7 s on 4 vCPUs (AMD EPYC).", "r²SCAN single point (4 atoms, 968 k-points): 7 s on 4 vCPUs (AMD EPYC).", "Together these used 56 vCPU-seconds."]}}